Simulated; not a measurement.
{"property": "XPS core-level shifts at a defect", "host": "monoclinic ZrO₂", "formula": "ZrO2", "space_group": "P2_1/c", "defect": "Cd on a site of Zr", "symbol": "Cd_Zr(0)", "charge": 0, "series": ["Core-level shifts of Cd in monoclinic ZrO₂", "Core-level shifts of the host's atoms around a guest on a site of Zr in monoclinic ZrO₂"], "method": "Every value is calculated by DFT, and not measured, in the plane-wave PAW program VASP 6.6.1. The cell has 144 sites, on a lattice from r²SCAN in our DFT code, with one mean-value k-point, a cutoff of 410 eV and the PAW files Cd, O and Zr_sv. The start is the lowest state of this charge in an earlier search of many sites, shapes and spins, in r²SCAN and HSE06. Its relaxation is in the meta-GGA r²SCAN, as a closed shell. That state's bonds, charges and core levels are used to choose at most three atoms, within 5.5 Å of the defect. On that structure, r²SCAN, the screened hybrid HSE06 and the GGA PBEsol give each one's binding energy as the difference of two total energies (ΔSCF), without and with a whole core hole. Its electron leaves the cell, the valence electrons relax, and the atoms and the other core electrons are held. The hole has no spin, and there is no spin–orbit coupling. Such an energy holds a constant of the PAW file, so only its shift is given, from a reference in the same supercell. Our own code aligns each cell with the perfect one by its far atoms' core levels, and takes out the potential of a charged defect's images, as Kumagai and Oba's point charges (Phys. Rev. B 89, 195205) in the crystal's calculated static permittivity. Bader charges are from critic2, with the smooth valence density summed in the whole density's basins, so they can differ from all-electron ones. The warm-ups start from neutral atoms' density, which in a charged cell draws a harmless warning from VASP's mixer (BRMIX).", "definitions": "A positive shift is to a higher binding energy. It's that between two peaks of one sample, with one Fermi level, in the limit of few defects. A defect that moves the Fermi level also moves all the peaks together, which isn't counted. A charged defect's own potential is counted, with no screening by free carriers or by a nearby defect of the other sign. The initial-state part is from the Kohn–Sham core level in the ground state, and the screening part is the rest, which is negative where the electrons screen the hole better than at the reference. The final state is the one that an SCF with a closed shell reached, and there are no satellites, widths or intensities. Few atoms lie beside a dilute defect, so a shift doesn't show that its peak could be seen. A small v is a vacancy.", "lab_check": "This method missed its lab check, whose mark was a mean miss of 25%. On 36 shifts of a host's atom with one or two known bonds changed, r²SCAN's mean miss was 0.63 eV, or 56% of the measured shifts' mean size (59% in HSE06 and 52% in PBEsol). Of the 34 that were measured at 0.3 eV or more, it gave 33 the right sign and 1 almost no shift, but it gave the smaller shift of Si–H in silicon the wrong sign. All are lines of O, C, Si, Ge or As, so no metal's line was checked, and none was measured at a lone defect in a bulk crystal. They are of the same bond at a surface, at an interface or in a film, where its strain, screening and charge differ. Our shift was too large in 13 of the 14 where our defect was charged (mostly O–H), and too small in 15 of the 22 where it was neutral. On 6 shifts between two forms of a guest, mostly in heavily doped or implanted samples, r²SCAN's mean miss was 2.55 eV (89%), with every sign right. Most of that miss is from two shifts in SiO₂ between forms of opposite charge, which it made about 2.5 times too large.", "known_error": "In our tests in r²SCAN, a cell about twice as large moved 35 shifts at 16 charged defects by a mean 0.02 eV (1.5% of their mean size) and at most 0.08, and 12 shifts at 6 neutral ones by a mean 0.04 eV (6%) and at most 0.15, at a deep defect in silicon. A cutoff of 600 eV with harder PAW files for the light elements moved 20 shifts by a mean 0.01 eV (0.7%). Like atoms' core levels in the perfect cells differ by up to 0.04 eV, and mostly by under 0.01, so a shift of under 0.1 eV means little. Searching 47 defects again, with three times the random moves, found a state that was over 0.1 eV lower at 5 of their 154 stable charges (3%), all in oxides.", "lines": [{"line": "Cd 3d", "atom": "Cd1", "which": "the defect's own Cd", "neighbours_in_r²SCAN": "6 O at 2.15 to 2.43 Å", "Bader_charge_in_r²SCAN_e": 1.34, "against": "the line of Cd_Zr(-2) in the same crystal", "shift_eV": {"r²SCAN": 0.6, "HSE06": 0.62, "PBEsol": 0.59}, "agreement_between_methods": "The three methods agree on the sign. They span 0.03 eV, or 5% of their mean size.", "parts_in_r²SCAN_eV": {"initial_state": 0.67, "screening": -0.07}, "alignment_and_images_included_in_r²SCAN_eV": 0.3, "reference_sites_in_r²SCAN": [{"neighbours": "7 O at 2.19 to 2.44 Å", "Bader_charge_e": 1.37}]}, {"line": "O 1s", "atom": "O8", "which": "the O whose bonds the defect changes most, or one of several such, which is on or near a site of its own, 3.1 Å from the nearest part of the defect", "neighbours_in_r²SCAN": "1 O at 1.48 Å and 2 Zr at 2.13 to 2.31 Å", "Bader_charge_in_r²SCAN_e": -0.7, "against": "the line of O on the same kind of site in the perfect crystal", "note": "With the hole the lowest empty level lies only 0.17 eV in PBEsol above the highest filled one, at this k-point, and the far atoms feel only part of the charge that they do of a hole in the perfect crystal (74% in PBEsol). So some charge may have fallen towards that hole, or another final state may lie close by, and this shift is less sure.", "shift_eV": {"r²SCAN": 2.76, "HSE06": 2.98, "PBEsol": 2.57}, "shift_from_the_mean_line_of_all_its_sites_eV": {"r²SCAN": 2.54, "HSE06": 2.73, "PBEsol": 2.35}, "agreement_between_methods": "The three methods agree on the sign. They span 0.41 eV, or 15% of their mean size.", "parts_in_r²SCAN_eV": {"initial_state": 2.64, "screening": 0.12}, "alignment_and_images_included_in_r²SCAN_eV": -0.11, "reference_sites_in_r²SCAN": [{"share": 0.5, "neighbours": "4 Zr at 2.15 to 2.27 Å", "Bader_charge_e": -1.36, "shift_from_the_mean_eV": 0.22}, {"is_this_atom's": true, "share": 0.5, "neighbours": "3 Zr at 2.05 to 2.16 Å", "Bader_charge_e": -1.3, "shift_from_the_mean_eV": -0.22}]}, {"line": "O 1s", "atom": "O18", "which": "of the O at and around the defect, the one with the largest initial-state shift, which is on or near a site of its own, 4.5 Å from the nearest part of the defect", "neighbours_in_r²SCAN": "1 O at 1.48 Å and 3 Zr at 2.23 to 2.29 Å", "Bader_charge_in_r²SCAN_e": -0.75, "against": "the line of O on the same kind of site in the perfect crystal", "note": "With the hole the lowest empty level lies only 0.17 eV in PBEsol above the highest filled one, at this k-point. So some charge may have fallen towards that hole, or another final state may lie close by, and this shift is less sure.", "shift_eV": {"r²SCAN": 3.01, "HSE06": 3.19, "PBEsol": 2.87}, "shift_from_the_mean_line_of_all_its_sites_eV": {"r²SCAN": 2.78, "HSE06": 2.94, "PBEsol": 2.65}, "agreement_between_methods": "The three methods agree on the sign. They span 0.32 eV, or 11% of their mean size.", "parts_in_r²SCAN_eV": {"initial_state": 2.88, "screening": 0.13}, "alignment_and_images_included_in_r²SCAN_eV": -0.11, "reference_sites_in_r²SCAN": [{"share": 0.5, "neighbours": "4 Zr at 2.15 to 2.27 Å", "Bader_charge_e": -1.36, "shift_from_the_mean_eV": 0.22}, {"is_this_atom's": true, "share": 0.5, "neighbours": "3 Zr at 2.05 to 2.16 Å", "Bader_charge_e": -1.3, "shift_from_the_mean_eV": -0.22}]}], "structure_in_r²SCAN": {"shape": "One Cd lies on a 7-fold site of Zr, with 6 O at 2.15 to 2.43 Å. Of the host's other atoms, these have drawn together: O–O from 2.80 to 1.48 Å.", "largest_force_eV_per_Å": 0.02, "triplet_above_the_closed_shell_at_this_structure_and_k_point_eV": 3.47, "nearest_and_most_shifted_atoms": {"columns": "atom, x, y and z (Å from the defect's middle), Bader charge (e), and initial-state shift (eV; Cd 3d, O 1s and Zr 3d) from its own site in the perfect crystal, or for one of the defect's own atoms from its reference", "rows": ["Cd1 0.000 0.000 0.000 +1.34 +0.67", "O2 -1.844 0.993 -0.500 -1.25 -0.09", "O3 -1.157 -1.750 0.614 -1.26 -0.37", "O4 0.745 1.488 1.464 -1.32 -0.32", "O5 1.552 -1.287 -1.147 -1.34 -0.10", "O6 1.167 1.555 -1.316 -1.32 -0.23", "O7 1.244 -1.221 1.688 -1.33 -0.47", "O8 -0.649 -0.688 -2.913 -0.70 +2.64", "Zr9 2.239 2.514 0.379 +2.66 -0.10", "Zr10 -0.427 -2.252 2.546 +2.66 -0.20", "Zr11 2.640 0.340 -2.254 +2.67 +0.05", "Zr12 2.212 -2.680 0.385 +2.67 +0.01", "Zr13 -2.586 0.414 -2.317 +2.64 +0.10", "Zr14 1.804 0.341 2.994 +2.66 -0.19", "O15 -2.135 1.817 2.236 -1.30 -0.04", "O16 3.432 1.002 -0.356 -1.30 -0.07", "Zr17 -2.882 -2.697 0.376 +2.64 -0.27", "O18 -0.575 -1.277 -4.272 -0.75 +2.88", "Zr19 0.935 -0.007 -5.325 +2.67 +0.21"]}, "references": {"Cd_Zr(-2)": "One Cd lies on a 7-fold site of Zr, with 7 O at 2.19 to 2.44 Å."}, "primitive_cell_Å": ["5.1534 0.0000 -0.0098", "0.0000 5.2249 0.0000", "-0.8617 0.0000 5.2606"], "supercell_matrix": [[-1, -2, -1], [1, -2, 1], [-2, 1, 1]], "nearest_image_Å": 12.5}, "run_times": ["r²SCAN relaxation in VASP, with core levels and a triplet's single point, 2 runs (144 atoms): 1,706 to 2,438 s each on 16 vCPUs (AMD EPYC).", "r²SCAN relaxation of the perfect cell in VASP, with core levels and Bader charges (144 atoms): 405 s on 16 vCPUs (AMD EPYC).", "r²SCAN single point in VASP, and its Bader charges in critic2, 3 runs (144 atoms): 211 to 377 s each on 16 vCPUs (AMD EPYC).", "r²SCAN single points without a core hole and with each, in VASP, from a semilocal warm-up, 3 runs (144 atoms): 426 to 996 s each on 16 vCPUs (AMD EPYC, Intel Xeon).", "HSE06 single point without a core hole, in VASP, from a semilocal warm-up, 3 runs (144 atoms): 1,274 to 1,643 s each on 16 vCPUs (AMD EPYC).", "HSE06 single point with a core hole, in VASP, from a semilocal warm-up, 6 runs (144 atoms): 722 to 1,353 s each on 16 vCPUs (AMD EPYC, Intel Xeon).", "PBEsol single points without a core hole and with each, in VASP, from a semilocal warm-up, 3 runs (144 atoms): 275 to 565 s each on 16 vCPUs (AMD EPYC, Intel Xeon).", "PBEsol single point without a core hole, in VASP, from a semilocal warm-up (144 atoms): 140 s on 16 vCPUs (AMD EPYC)."]}